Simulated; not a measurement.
{"formula": "Tl2MoBr6", "space_group": "I4/m", "property": "relaxed structure and formation energy", "method": {"name": "r²SCAN+U+rVV10 (U = 2.7 eV on Mo)", "program": "our DFT code", "known_error": "On oxides and halides with a U in our tests, it missed measured formation enthalpies by 0.03 eV per atom and volumes by 2% on average. Its competing phases and elements may have used any of our builds. Put on one zero, their energies agreed within 0.13 meV per atom in nine of ten, but about one magnetic run in fifty ended in another state."}, "notes": ["A learned potential took the relaxation's first steps, and DFT finished it. No distortion of lower symmetry was looked for, except any that an order of spins or orbitals brings, so the crystal may be unstable against one.", "The values with spin–orbit coupling rest on a further run, with no atom moved and the spins started along c. All the others leave it out. In our tests on six compounds, our DFT code and VASP differed by 0.01 eV per atom on average in the coupling's effect on the formation energy.", "The hull is built from a list of measured and predicted phases of these elements, in the same method. Most of those were relaxed by a learned potential and then loosely by DFT, which in a few left the potential's cell as it was.", "The energies of the metals with a U, and of O₂, F₂ and Cl₂, each have a shift that is fitted to measured formation enthalpies.", "A label such as Br1 counts that element's sites, in the structure's order.", "The formation energy is relative to hcp Tl, Mo's fitted energy and solid Br₂.", "Its gap is called direct or indirect in the zone of the magnetic cell, which is twice as large as the crystal's primitive cell and folds its bands.", "r²SCAN+U+rVV10 can choose the wrong magnetic order, or give one to a crystal that really has none.", "With a U, an order of the d orbitals can distort a crystal far more than it really does."], "caution": "Some of these results are doubtful; see the notes after them.", "values": {"formation_energy_eV_per_atom": -0.838, "energy_above_hull_meV_per_atom": 19, "band_gap_eV": 0.51, "gap_is_direct": false, "least_direct_gap_eV": 0.88, "density_g_per_cm3": 6.0, "volume_Å3_per_atom": 30.24, "magnetic_order": "antiferromagnetic", "kind_of_order_is_decided_in_this_method": true, "net_moment_μB_per_formula_unit": 0.0, "formation_energy_with_spin_orbit_eV_per_atom": -0.796, "band_gap_with_spin_orbit_eV": 0.44, "dimensions_of_bonding": 3, "is_polar": false, "nearest_neighbours_Å": {"Mo–Br": 2.53, "Tl–Br": 3.41}, "neighbours": {"Tl": "12 Br (4 at 3.41, 4 at 3.50 and 4 at 4.08 Å)", "Mo": "6 Br (4 at 2.53 and 2 at 2.60 Å) [MoBr₆ octahedron]", "Br1": "1 Mo at 2.60 Å and 4 Tl at 3.50 Å", "Br2": "1 Mo at 2.53 Å and 4 Tl (2 at 3.41 and 2 at 4.08 Å)"}, "lowest_mixture_of_other_formulas": [{"formula": "Tl2Br3", "space_group": "C2/c", "share_of_atoms": 0.556, "formation_energy_eV_per_atom": -0.826, "structure_is_from": "the Materials Project"}, {"formula": "MoBr3", "space_group": "R-3", "share_of_atoms": 0.444, "formation_energy_eV_per_atom": -0.895, "structure_is_by_analogy": true}], "energy_above_that_mixture_meV_per_atom": 19}, "structure": {"cell": {"a": 6.995, "c": 11.126}, "sites": [["Tl", "4d", 0, 0.5, 0.25], ["Mo", "2a", 0, 0, 0], ["Br", "4e", 0, 0, 0.2339], ["Br", "8h", 0.1993, 0.3019, 0]], "relaxed_in": "r²SCAN+U+rVV10 (U = 2.7 eV on Mo)", "before_relaxation": {"source": "a calculated one, made by putting other elements into a structure from the Materials Project or the Crystallography Open Database and relaxing it with the learned potential PET-OMat", "space_group": "Fm-3m", "cell": {"a": 10.575}, "sites": [["Tl", "8c", 0.25, 0.25, 0.25], ["Mo", "4a", 0, 0, 0], ["Br", "24e", 0.2408, 0, 0]]}}, "notes_on_the_results": {"notes": ["The crystal's relaxation began in space group Fm-3m with 9 atoms in the primitive cell, and didn't keep that symmetry.", "Through its 12 Br, Tl shares faces with 6 Tl and 4 Mo, and corners with 12 Tl. Through its 6 Br, Mo shares faces with 8 Tl.", "Another structure of this formula, one from OQMD in space group P2_1/c, lies 7 meV per atom above the crystal.", "Occupations of the d shells' natural orbitals, out of 1 for each spin, with U = 2.7 eV on Mo: Mo, majority 0.99 × 2, 0.51, 0.44, 0.37 and minority 0.41, 0.39, 0.19, 0.13 × 2.", "The electrons with a U may settle in several states, and this is the lowest that a search found in this cell. The orbitals with a U have less symmetry than the starting structure, and the atoms were free to follow.", "The gap in r²SCAN+U+rVV10 may be too narrow, but a U on Mo or W can also open a gap in a crystal that is really a metal."]}, "run_times": {"relaxation_and_ground_state": ["Our DFT code, r²SCAN+U+rVV10 single point, 2 runs (9 atoms, 4×4×4 k-mesh, spin-polarised): 38 to 52 s each on 4 vCPUs (Intel Xeon).", "Our DFT code, r²SCAN+U+rVV10 search for the lowest filling of the orbitals, 4 runs (spin-polarised, light settings): from 54 s (18 atoms, 9 k-points) to 3.3 min (9 atoms, 2×2×2 k-mesh) on 4 vCPUs (Intel Xeon), summing to 8.0 min.", "Our DFT code, r²SCAN+U+rVV10 single point, 16 runs (9 atoms): from 10 s (36 k-points, spin-polarised) to 77 s (50 k-points, spin-polarised) on 4 vCPUs (Intel Xeon), summing to 4.8 min.", "Our DFT code, r²SCAN+U+rVV10 single point, 15 runs (spin-polarised): from 4 s (18 atoms, 24 k-points, light settings) to 17 s (9 atoms, 192 k-points) on 16 vCPUs, summing to 2.0 min.", "Our DFT code, r²SCAN+U+rVV10 relaxation, 11 runs (spin-polarised): from 4 s (9 atoms, 4×4×4 k-mesh, 2 steps) to 80 s (18 atoms, 72 k-points, 10 steps) on 16 vCPUs, summing to 4.6 min.", "Our DFT code, r²SCAN+U+rVV10 single point with band energies, 4 runs (18 atoms, spin-polarised): from 13 s (24 k-points, bands at 12 k-points) to 1.8 min (72 k-points, bands at 144 k-points) on 16 vCPUs (Intel Xeon), summing to 2.8 min.", "Our DFT code, r²SCAN+U+rVV10+SOC single point with band energies (18 atoms, 24 k-points, bands at 12 k-points): 45 s on 16 vCPUs (Intel Xeon).", "Together these used 3.7 vCPU-hours."]}}